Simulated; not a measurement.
{"formula": "ErPtSb", "space_group": "F-43m", "property": "piezoelectric response", "method": {"name": "r²SCAN, from the Berry phases and stresses of strained cells, the Born charges and the vibrations at Γ, at 0 K", "program": "our DFT code", "known_error": "In our tests of r²SCAN on three crystals like wurtzite, d₃₃ was 2 to 20% from the measured one, and a soft crystal's coefficients, or those whose electrons' and atoms' parts largely cancel, can be much further off; none of those tests used our PAW files with 4f in the core."}, "notes": ["The coefficients are the independent ones of one domain, in Voigt's notation, with x along a and y in the plane of a and b. e is for a held strain, and d for a free crystal. Both change sign in the inverted crystal.", "The remaining notes are on the crystal's structure and ground state.", "Er is calculated as trivalent, with its 4f electrons held in the core, so their moment and levels are left out. Its PAW file is pslibrary's, regenerated with an added f projector that was set by agreement with VASP.", "The ground state's band edges weren't searched for again with spin–orbit coupling, so its gap with that may be too wide. The ground state's two gaps alone don't show whether spin–orbit coupling has inverted the bands.", "With spin–orbit coupling a gap in r²SCAN is usually too narrow, unless the bands are inverted, so it needn't be nearer the real one than the gap without.", "The ground state's values with spin–orbit coupling are our DFT code's without it, plus the changes that VASP finds in r²SCAN, since our DFT code can't add it with our PAW files that hold 4f electrons in the core."], "caution": "Some of these results are doubtful; see the notes after them.", "values": {"largest_longitudinal_e_C_per_m2": 0.41, "largest_longitudinal_d_pC_per_N": 3.5, "largest_shear_d_pC_per_N": 6.1, "size_of_hydrostatic_d_pC_per_N": 0.0, "largest_longitudinal_g_mV_m_per_N": 19.9, "largest_thickness_coupling_k2_percent": 0.5, "largest_shear_thickness_coupling_k2_percent": 1.2, "largest_clamped_film_e31f_C_per_m2": 0.4, "largest_harvesting_figure_GPa": 0.9, "e_C_per_m2": {"e14": 0.36}, "d_pC_per_N": {"d14": 6.1}, "elastic_constants_GPa": {"C11": 183, "C12": 78.0, "C44": 58.3}}, "structure": {"cell": {"a": 6.53}, "sites": [["Er", "4a", 0, 0, 0], ["Pt", "4c", 0.25, 0.25, 0.25], ["Sb", "4b", 0.5, 0.5, 0.5]], "relaxed_in": "r²SCAN", "starting_structure": "a calculated one from the Materials Project"}, "ground_state": {"method": "r²SCAN", "program": "our DFT code", "energy_above_hull_meV_per_atom": 0, "magnetic_order_without_4f_moments": "none"}, "notes_on_the_results": {"notes": ["The longitudinal e is largest in size along [111], at +0.41 C/m². Of that, +0.07 comes from the electrons with the atoms held, and +0.34 from the atoms' shifts, to which the vibration at 150 cm⁻¹ (53% Er and 45% Sb, by kinetic energy) gives +0.24.", "A plate's most nearly longitudinal thickness vibration has a coupling k² of up to 0.5%, with the plate's normal along [111]. Along it, the static permittivity with the cell held is 19.8, and the stiffness against stretching is 191 GPa. A shear thickness vibration's k² is up to 1.2%, with the normal along [110]. Its motion is along (x, y, z) = (0.00, 0.00, 1.00), with an e of 0.36 C/m² in size and a stiffness at zero field of 58.3 GPa. The static permittivity along that normal is 19.8.", "In a film that its substrate holds in the plane, the transverse coefficient e₃₁,f, which is the charge on its faces for a stretch in the plane, is up to 0.40 C/m² in size, with the film's normal along (x, y, z) = (0.45, 0.45, 0.77). With that normal, e₃₁,f is −0.40 C/m² for a stretch along (x, y, z) = (0.71, −0.71, 0.00), against −0.20 for one across that. Of the −0.40, −0.07 comes from the electrons with the atoms held, and −0.33 from the atoms' shifts, to which the vibration at 150 cm⁻¹ (53% Er and 45% Sb, by kinetic energy) gives −0.23. The harvesting figure e₃₁,f²/ε is up to 0.90 GPa, with the normal along (x, y, z) = (0.46, 0.46, 0.76), where the film's relative permittivity is 20.0.", "In size, the largest longitudinal d is 3.5 pC/N, along [111]. The largest voltage coefficient g of a plate with electrodes on its faces, which is d over the free crystal's permittivity, both along its normal, is 19.9 mV m/N, along [111]. The largest shear coefficient of any cut is 6.1 pC/N in size, with the field along [001], and the shear in the plane normal to the field. The crystal isn't polar, so an equal pressure on all sides gives no polarisation.", "Spin–orbit coupling more than halves the gap in r²SCAN, so these values, which leave it out, may be far off.", "The remaining notes are on the crystal's structure and ground state.", "Without spin–orbit coupling, a narrow gap in r²SCAN of a compound of Sb, Te, Hg or Tl can be too wide as well as too narrow."]}, "run_times": {"this_property": ["Our DFT code, r²SCAN DFPT Γ-point phonons, permittivity and Born charges with their ground state (3 atoms, 8×8×8 k-mesh, 10×10×10 non-uniform k-mesh for the field's response in a reduced basis): 2.1 min on 4 vCPUs (AMD EPYC).", "Our DFT code, r²SCAN single point with Berry-phase polarisation, 3 runs (3 atoms, 10×10×10 k-mesh): 18 to 37 s each on 4 vCPUs (AMD EPYC), summing to 82 s.", "Together these used 14 vCPU-minutes."]}}